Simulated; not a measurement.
{"formula": "C6H8N2O2S", "space_group": "P-1", "property": "band gap", "method": {"name": "HSE06, without phonons or spin–orbit coupling, but for the values that name the coupling", "program": "dft", "known_error": ""}, "notes": ["Coordinates of k are in the reciprocal axes of the conventional cell."], "values": {"band_gap_eV": 3.7, "gap_type": "direct", "valence_top_at": "zone-boundary point k = (0, 0.5, 0)", "conduction_bottom_at": "zone-boundary point k = (0, 0.5, 0)", "least_direct_gap_eV": 3.7, "band_gap_with_spin_orbit_eV": 3.7}, "structure": {"cell": {"a": 6.632, "b": 7.018, "c": 7.996, "alpha": 90.39, "beta": 91.64, "gamma": 104.3}, "sites": [["C", "2i", 0.0288, 0.2695, 0.4343], ["C", "2i", 0.1509, 0.3645, 0.1657], ["C", "2i", 0.2117, 0.2348, 0.0327], ["C", "2i", 0.2202, 0.8126, 0.8154], ["C", "2i", 0.3211, 0.4251, 0.2976], ["C", "2i", 0.3848, 0.9589, 0.7291], ["H", "2i", 0.0975, 0.2063, 0.9293], ["H", "2i", 0.1201, 0.497, 0.1102], ["H", "2i", 0.2253, 0.0958, 0.0863], ["H", "2i", 0.3187, 0.3945, 0.5597], ["H", "2i", 0.3188, 0.0627, 0.6589], ["H", "2i", 0.3619, 0.3117, 0.9848], ["H", "2i", 0.4622, 0.886, 0.6389], ["H", "2i", 0.4971, 0.0352, 0.8244], ["O", "2i", 0.2411, 0.7625, 0.959], ["O", "2i", 0.5014, 0.5135, 0.276], ["N", "2i", 0.0264, 0.7359, 0.7335], ["N", "2i", 0.2384, 0.3584, 0.4468], ["S", "2i", 0.1125, 0.8019, 0.4007]], "relaxed_in": "r²SCAN+rVV10", "starting_structure": "a measured one from the Crystallography Open Database"}, "ground_state": {"method": "r²SCAN+rVV10", "program": "dft", "energy_above_hull_meV_per_atom": 165, "band_gap_eV": 2.79, "magnetic_order": "none"}, "notes_on_the_results": {"notes": ["The valence bands are as high at a point near k = (−0.07, 0.44, 0.17), to within 0.01 eV.", "Spin–orbit coupling doesn't change the gap in r²SCAN on this structure, and so is taken not to change HSE06's.", "The remaining notes are on the crystal's structure and ground state.", "Its volume ends 7% smaller than in the measured structure from which it began. The calculation leaves out thermal and zero-point expansion."]}, "run_times": {"this_property": ["HSE06 single point with band energies (38 atoms, 32 k-points, bands at 5 k-points): 22 s on 16 vCPUs (Intel Xeon 6975P-C).", "r²SCAN single point, 2 runs (38 atoms): 4 s (32 k-points) and 8 s (120 k-points) on 16 vCPUs (AMD EPYC).", "r²SCAN single point with band energies (38 atoms, 32 k-points, bands at 105 k-points): 16 s on 16 vCPUs (Intel Xeon).", "r²SCAN single point with band energies (38 atoms, 32 k-points, bands at 22 k-points): 14 s on 4 vCPUs (AMD EPYC 9R45).", "r²SCAN+SOC single point with band energies (38 atoms, 32 k-points, with a search for the band edges over many further k-points): 19 s on 16 vCPUs (Intel Xeon).", "Together these used 19 vCPU-minutes.", "Of these, the runs added for a study of the band edges with spin–orbit coupling (methods run: r²SCAN, r²SCAN+SOC) used 13 vCPU-minutes.", "A calculation may also rest on runs that weren't added for it."]}}